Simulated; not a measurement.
{"formula": "Th4Sb2AsP", "space_group": "P2/m", "property": "Bader charges", "method": {"name": "r²SCAN+rVV10, with Bader's analysis of the density", "program": "our DFT code", "known_error": "In our tests on over 100 crystals, our DFT code's and VASP's mean charges of an element differed by 0.01 e in the median, and by about 0.3 e at most, in perchlorates, where our DFT code's match a calculation with all the electrons."}, "notes": ["A Bader charge is not an oxidation state: in a salt it's usually smaller, and in an alloy it also counts how the atoms share the space.", "Our own script averages the atoms' charges, and gives any maximum of the density on a bond between two like atoms of a non-metal or metalloid to those atoms.", "Electrons between the atoms, as in an electride, count as an atom's unless the density has a maximum there.", "The values leave out spin–orbit coupling."], "structure": {"cell": {"a": 7.474, "b": 4.307, "c": 7.6, "beta": 109.09}, "sites": [["Th", "2m", 0.247, 0, 0.7216], ["Th", "2n", 0.2667, 0.5, 0.2819], ["Sb", "1a", 0, 0, 0], ["Sb", "1e", 0.5, 0.5, 0], ["As", "1f", 0, 0.5, 0.5], ["P", "1g", 0.5, 0, 0.5]], "relaxed_in": "r²SCAN+rVV10", "starting_structure": "a calculated one from the Alexandria database"}, "values": {"mean_charges_e": {"Th": 1.76, "Sb": -1.59, "As": -1.85, "P": -2.01}, "mean_basin_volumes_Å3": {"Th": 24.4, "Sb": 37.6, "As": 30.0, "P": 28.2}}, "ground_state": {"method": "r²SCAN+rVV10", "program": "our DFT code", "energy_above_hull_meV_per_atom": 0, "magnetic_order": "none"}, "run_times": {"this_property": ["Our DFT code, r²SCAN+rVV10 single point with Bader charges (8 atoms, 384 k-points): 16 s on 16 vCPUs (AMD EPYC)."]}}